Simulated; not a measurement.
{"formula": "Tb2Rh3Sn5", "space_group": "Cmc2_1", "property": "surface energy and work function", "of": {"face": "(0 1 0)", "terminations": ["Sn, with Rh at 0.36 Å and Sn at 0.63 Å beneath it as cut", "Tb, with Sn at 0.89 Å beneath it as cut"]}, "method": {"name": "r²SCAN on a slab", "program": "our DFT code", "known_error": "In our r²SCAN tests, work functions were 0.2 eV too low on average and up to 0.7 (37 faces of 16 crystals), and five elements' mean surface energies within 21% of measurement; compounds' are untested."}, "notes": ["The surface stress is rough: in our test on one face of a metal, it went from 0.8 to 1.9 N/m with the mesh and the thickness.", "The cut breaks 12.6 Tb–Sn (3.16 to 3.67 Å), 6.3 Rh–Sn (2.66 to 2.71 Å), 6.3 Tb–Rh (3.24 Å) and 3.1 Sn–Sn (3.16 Å) bonds per nm², for the two new faces together.", "The slab's two sides differ, so its energy and stress are their means, and any pair of numbers is in the order of the terminations.", "The slab is bare and stoichiometric. A learned potential (PET-OMat) chose its cut and starting positions, from which r²SCAN relaxed it, with its middle held. A reconstruction may have been missed, and no other thickness was tried.", "The values leave out spin–orbit coupling.", "The remaining notes are on the crystal's structure and ground state.", "Tb is calculated as trivalent, with its 4f electrons held in the core, so their moment and levels are left out. Its PAW file is pslibrary's, regenerated with an added f projector that was set by agreement with VASP.", "The ground state's values with spin–orbit coupling are our DFT code's without it, plus the changes that VASP finds in r²SCAN, since our DFT code can't add it with our PAW files that hold 4f electrons in the core."], "structure": {"cell": {"a": 4.414, "b": 26.386, "c": 7.22}, "sites": [["Tb", "4a", 0, 0.0246, 0], ["Tb", "4a", 0, 0.3282, 0.0212], ["Rh", "4a", 0, 0.1064, 0.7457], ["Rh", "4a", 0, 0.2776, 0.529], ["Rh", "4a", 0, 0.4494, 0.7778], ["Sn", "4a", 0, 0.0962, 0.3754], ["Sn", "4a", 0, 0.2053, 0.8145], ["Sn", "4a", 0, 0.2101, 0.2417], ["Sn", "4a", 0, 0.3799, 0.4931], ["Sn", "4a", 0, 0.4525, 0.1615]], "relaxed_in": "r²SCAN", "starting_structure": "a calculated one from the Materials Project", "slab": {"atoms": 20, "thickness_A": 13.2, "surface_cell": {"a": 4.41, "b": 7.22, "gamma": 90.0}}}, "values": {"mean_surface_energy_J_per_m2": 1.04, "work_function_eV": [4.52, 3.41], "mean_tensile_surface_stress_averaged_over_directions_N_per_m": 0.8, "outer_atoms_move_out_from_slab_middle_A": [{"Sn": -0.05}, {"Tb": -0.47}]}, "ground_state": {"method": "r²SCAN", "program": "our DFT code", "energy_above_hull_meV_per_atom": 0, "magnetic_order_without_4f_moments": "none"}, "notes_on_the_results": {"notes": ["Another cut of this face gives 1.07 J/m², as the mean of its two sides.", "Another cut of this face gives 0.96 J/m²."]}, "run_times": {"this_property": ["The learned potential PET-OMat, first guess at the structure, which DFT may not use (20 atoms): 7 s on 4 vCPUs (Intel Xeon).", "The learned potential PET-OMat, screening and relaxations of candidate slabs, 3 runs (at most 112 atoms): from 43 s (1 face) to 3.6 min (14 faces) on 16 vCPUs, summing to 5.9 min.", "Our DFT code, r²SCAN relaxation in a fixed cell, 6 runs (cell with vacuum): from 39 s (20 atoms, 45 k-points, 6 steps) to 15 min (100 atoms, 10 k-points, 11 steps) on 16 vCPUs, summing to 26 min.", "Our DFT code, r²SCAN single point, 10 runs: from 43 s (20 atoms, 104 k-points, cell with vacuum) to 8.2 min (40 atoms, 65 k-points, cell with vacuum) on 16 vCPUs, summing to 39 min.", "Together these used 19 vCPU-hours.", "These runs were for 6 cuts of its faces together."]}}